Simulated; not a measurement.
{"formula": "CaBiAlO4", "space_group": "Cmcm", "property": "orbital make-up of the electronic states", "method": {"name": "r²SCAN, with Löwdin's projections of the states", "program": "our DFT code", "known_error": "In our tests on 61 crystals, our DFT code and VASP agreed within 0.05 eV on a centre and 1 point on a share nine times in ten, but another choice of orbitals often changes a share by 10 to 60% of itself, and typically moves a centre by 0.1 eV, or by 0.3 for an early metal's d and 0.7 for a metal's p."}, "notes": ["Our DFT code projects the states on free atoms' orbitals, made orthogonal by Löwdin's method, and our own script averages over energy, so counts and shares are approximate.", "A shell's centre is the mean energy of the middle 80% of its filled states, over all its element's atoms, and its marks are the means around their 10% and 90% points. Its count includes its share of the bonds, so a formally empty shell has one too.", "What a shell has below the lowest energy that is counted, as in the 2s bands of N, O and F, is left out, so its count can be short.", "Energies are from the valence-band top, and states are counted down to −12 eV, or −17 for Bi 6s. A shell may have gaps between its marks, so its centre is a mean and needn't be a level. Weight in a distant band can pull a mark far out, and the centre too.", "The shares of the highest filled and the lowest empty state are means over any states that are degenerate with them. Those within 0.3 eV can differ, since a flatter band nearby can outweigh that state.", "The rest of the states lies in shells that aren't named, such as most elements' outer s, or in no orbital, as between the atoms. Most metals' empty p shells aren't projected on, so their neighbours' counts and shares take in part of that weight.", "The empty d shell of Ca is projected on for the shares, and not for the counts.", "The d shell of Ca is wide enough to take in part of the neighbours' states, so its weight in the filled states can be too high.", "These states are calculated without spin–orbit coupling, which would split Bi 6p.", "The remaining notes are on the crystal's structure and ground state.", "With spin–orbit coupling a gap in r²SCAN is usually too narrow, so it needn't be nearer the real one than the gap without."], "values": {"filled_shells": {"Bi 6s": {"electrons_per_atom": 1.7, "centre_eV": -8.81, "lower_mark_eV": -10.2, "upper_mark_eV": -1.0}, "Bi 6p": {"electrons_per_atom": 1.4, "centre_eV": -4.07, "lower_mark_eV": -5.1, "upper_mark_eV": -2.2}, "Al 3p": {"electrons_per_atom": 0.7, "centre_eV": -3.82, "lower_mark_eV": -6.6, "upper_mark_eV": -1.7}, "O 2p": {"electrons_per_atom": 5.2, "centre_eV": -2.84, "lower_mark_eV": -4.9, "upper_mark_eV": -1.0}}, "shares_within_0.3_eV_of_the_valence_band_top_percent": {"O 2p": 80, "Bi 6s": 14, "Bi 6p": 2, "Ca 3d": 1, "Al 3p": 1, "the rest": 3}, "shares_within_0.3_eV_of_the_conduction_band_bottom_percent": {"Bi 6p": 66, "O 2p": 14, "Al 3p": 7, "Ca 3d": 2, "the rest": 10}, "shares_of_the_highest_filled_state_percent": {"O 2p": 79, "Bi 6s": 16, "Ca 3d": 1, "Bi 6p": 1, "the rest": 2}, "shares_of_the_lowest_empty_state_percent": {"Bi 6p": 67, "O 2p": 14, "Al 3p": 9, "Ca 3d": 1, "the rest": 8}}, "structure": {"cell": {"a": 5.912, "b": 9.34, "c": 7.184}, "sites": [["Ca", "4a", 0, 0, 0], ["Bi", "4c", 0, 0.3291, 0.25], ["Al", "4c", 0, 0.6476, 0.25], ["O", "8f", 0, 0.2458, 0.5533], ["O", "8g", 0.2268, 0.5175, 0.25]], "relaxed_in": "r²SCAN", "starting_structure": "a calculated one from the Alexandria database"}, "ground_state": {"method": "r²SCAN", "program": "our DFT code", "energy_above_hull_meV_per_atom": 104, "magnetic_order": "none"}, "notes_on_the_results": {"notes": ["The remaining notes are on the crystal's structure and ground state.", "Without spin–orbit coupling, a wide gap in r²SCAN of an oxide of Bi is typically within about 10% of the measured edge of absorption."]}, "run_times": {"this_property": ["Our DFT code, r²SCAN single point with density of states, 2 runs (14 atoms, 100 k-points, 968-point k-mesh for the density of states): 18 to 25 s each on 16 vCPUs.", "Of these, the runs added for the analysis of the shells (methods run: r²SCAN) used 6.7 vCPU-minutes.", "Of these, the runs added for the analysis of the band edges (methods run: r²SCAN) used 4.8 vCPU-minutes.", "A calculation may also rest on runs that weren't added for it."]}}